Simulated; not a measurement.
{"formula": "TiGe2O6", "space_group": "C2/c", "property": "point defect", "of": {"defect": "Ti on Ge's site"}, "method": {"name": "r²SCAN supercell at one k-point, searched from several starting structures in PBEsol, corrected for its size, and set against HSE06's band edges", "program": "VASP 6.6.1, with our DFT code for the band edges and the permittivity, and pydefect 0.10.1 for the correction"}, "notes": ["Charges from +4 to −2 were calculated, in a supercell of 72 atoms whose images lie 10.0 Å apart. There, at one mean-value k-point, away from Γ, VASP relaxed 24 defect structures with PBEsol, and then, with r²SCAN, the best at each charge that the defect held. A relaxation stops, often at its first step in the second functional, once it is predicted to gain under 4 meV more in the first or 8 meV in the second, and that gain is counted. One that runs out of steps may have up to 50 meV left. The size correction (after Kumagai and Oba) uses a static permittivity of 9.3 to 13.0 by axis.", "An electron that might trap itself beside it wasn't sought. Only the nearest neighbours are listed, so longer bonds may be left out.", "The remaining notes are on the crystal's structure and ground state.", "In a wide-gap oxide of Ti, V, Nb, Ta, Mo or W, the gap in r²SCAN is typically 0 to 15% below the measured edge of absorption, by our tests."], "caution": "Some of these results are doubtful; see the notes after them.", "values": {"stable_charges": null, "transition_levels": null, "formation_energy_with_fermi_level_at_valence_band_top_eV": null, "formation_energy_with_fermi_level_in_mid_gap_eV": null}, "structure": {"cell": {"a": 9.969, "b": 8.89, "c": 5.554, "beta": 109.84}, "sites": [["Ti", "4e", 0, 0.1019, 0.25], ["Ge", "8f", 0.2049, 0.4139, 0.2572], ["O", "8f", 0.1075, 0.0681, 0.6251], ["O", "8f", 0.1346, 0.5232, 0.4444], ["O", "8f", 0.1418, 0.23, 0.2448]], "relaxed_in": "r²SCAN", "starting_structure": "a calculated one from the Materials Project"}, "ground_state": {"method": "r²SCAN", "program": "our DFT code", "energy_above_hull_meV_per_atom": 51, "magnetic_order": "none"}, "notes_on_the_results": {"notes": ["The band edges are HSE06's, by our DFT code, 5.1 eV apart. Aligned by the mean electrostatic potential, HSE06's valence-band top lies 0.80 eV below r²SCAN's, and its conduction-band bottom 0.53 eV above r²SCAN's, whose gap is 3.80 eV with the supercell's settings. Unless it is said below, a deep level stays put while those edges move, so its depth changes by that edge's shift.", "The defect's levels aren't settled, since at a charge of +4 the whole cell rearranged. Started from the same rearrangement, the perfect supercell gains nothing that matters in PBEsol, so the rearrangement is the defect's own, and reaches too far for this cell.", "The study goes on without counting those runs of the defect, so none of the numbers below is settled. As the Fermi level rises through the gap, the defect's charge goes from +3 to +1, then 0. (+3/+1) lies 0.66 eV above the valence-band top and 4.47 eV below the conduction-band bottom. It takes more than one electron at once (negative U), and there the charge +2 lies 0.27 eV higher. (+1/0) lies 0.76 eV above the valence-band top and 4.37 eV below the conduction-band bottom: its hole traps itself on a single O (one with 1 Ge and 1 Ti neighbours). That comes from the closed shell's own orbital, counted from the band edge, which avoids the self-interaction that spreads such a carrier. This level moves with that edge, so HSE06's shift is no part of its depth. This study doesn't try the perfect crystal, which may trap a hole as deeply by itself.", "At a charge of 0, it has 4 O at 1.80 to 1.88 Å, where Ge had 4 O at 1.73 to 1.77 Å. At a charge of +3, with one unpaired electron and 87% of the atoms' spin on two O, it has 5 O at 1.75 to 2.12 Å, where Ge had 4 O at 1.73 to 1.77 Å, and lies 0.6 Å off the site, and one O atom has moved 1.4 Å off its site, and two O have formed a bond of 1.35 Å. At a charge of +1 the defect has the trapped hole. 74% of its orbital is on one O. The O's bond to Ge, of 1.74 Å, lengthens by 0.15 Å, and its bond to Ti, of 1.80 Å, lengthens by 0.13 Å. The O moves 0.27 Å relative to those neighbours. A bond forms between one Ge and one O, which close from 2.95 to 2.11 Å.", "Formation energy, not settled: 0.17 eV with the Fermi level in mid-gap (−1.90 eV at the valence-band top and 0.17 eV at the conduction-band bottom), under the conditions of growth that favour the defect most, with chemical potentials, counted from the elements at 0 K, of −4.52 eV for Ti and 0.00 eV for Ge, in equilibrium with solid GeO₂ from the Materials Project and solid TiO₂ from the Materials Project. Where the energy is below zero, the defect would form until it had moved the Fermi level. These energies put the crystal 51 meV per atom above its competing phases of other formulas, so it is taken as level with them, which narrows the chemical potentials' range or fixes them.", "At a charge of +3 the defect can capture an electron from the conduction-band bottom, which frees 4.20 eV. Its luminescence isn't settled, since its levels aren't, so these numbers are only for information. The atoms then move, by 2.8 amu^½ Å in mass-weighted distance, and give 1.42 eV to phonons, so the emission peaks at 2.78 eV. Of that relaxation, 0.32 eV is the correction for the cell's size, mostly for the ions' polarisation beyond it. The motion and its forces are only those within the cell. By the forces that set off that motion, the phonons' mean energy is 81 meV, and so the Huang–Rhys factor is 18. That makes the band 0.80 eV wide at half its height in the cold, and 0.83 eV at 300 K. The two states' parabolas cross 1.4 eV up, which is the classical barrier to capture without light. Any error in HSE06's gap passes into these energies. This capture is at the level (+3/+2), 0.93 eV above the valence-band top and 4.20 eV below the conduction-band bottom. That isn't among the levels above, since the state at a charge of +2 misses being stable by 0.27 eV where it comes nearest. In that state, it has 5 O at 1.81 to 2.06 Å, where Ge had 4 O at 1.73 to 1.77 Å, and lies 0.4 Å off the site, and one O atom has moved 1.2 Å off its site, and two O have formed a bond of 1.46 Å.", "At a charge of +4 and +2 at least one starting structure didn't settle, or rearranged the whole cell, and is left out. Where Ti has a partly filled d or f shell, its levels are less sure, since r²SCAN misplaces such a shell.", "These further numbers aren't settled. A state at a charge of +4 isn't counted, since the whole cell rearranged. If it is counted, then by r²SCAN's own states, at +4, +3, +2 and 0, without the trapped one, (+4/0) lies 0.81 eV above the valence-band top.", "The remaining notes are on the crystal's structure and ground state.", "The crystal's relaxation moved far from the starting structure."], "on_the_method": {"known_error": "This sort of defect wasn't checked systematically, but donors' levels deeper than 0.1 eV were 0.4 eV from measured ones on average, and anion vacancies' 0.6 eV; formation energies were 0.5 eV off for Schottky and Frenkel pairs, nearly all in halides, and a like calculation of neutral oxygen vacancies was 0.8 eV off."}}, "run_times": {"this_property": ["Our DFT code, r²SCAN single point (18 atoms, 36 k-points): 6 s on 4 vCPUs (AMD EPYC).", "Our DFT code, HSE06 single point with band energies (18 atoms, 30 k-points, bands at 3 k-points): 42 s on 16 vCPUs (AMD EPYC).", "Our DFT code, r²SCAN single point with band energies (18 atoms, 90 k-points, bands at 4 k-points): 39 s on 4 vCPUs (AMD EPYC 7R43).", "Our DFT code, r²SCAN DFPT Γ-point phonons, permittivity and Born charges with their ground state (18 atoms, 36 k-points, further k-points of its own for the field's response): 60 s on 16 vCPUs (Intel Xeon).", "pydefect, finite-size charge corrections, 32 runs: 1 to 4 s each on 4 vCPUs, summing to 68 s.", "Its runs, timed or not, include those on the perfect crystal, and any on an element, but not those behind its hull of competing phases."]}}